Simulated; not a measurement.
{"series": "ScI3* + H* → ScI2* + HI*, on the clean faces of conductors", "what_changes": "the face", "about": "These values are gathered from the members' own records, and the series may have further members that aren't given here. A pair of members is compared in the methods that have both. The methods disagree on it if two put it in opposite orders, each by more than any stated margin, and it's otherwise too close to tell if one is within that margin. Signs are counted likewise. A percentage is null where the mean size is within the margin. Agreement between methods doesn't show that they're right.", "quantities": [{"quantity": "the reaction's energy, in eV", "methods_and_checks": ["Plane-wave PAW DFT. rev-vdW-DF2 made the structures and vibrations, from starts that learned potentials proposed, and r²SCAN+rVV10, optB88-vdW and RPBE are single points on those structures. optB88-vdW is close kin to rev-vdW-DF2, so their agreement shows little, and RPBE has no dispersion, so it binds large fragments too weakly. A star marks what is adsorbed. Each fragment is alone in its cell on a clean face, where a film that grows is crowded and rough. Energies are electronic, with no zero-point energy unless they say so. Against 9 binding energies of H, O and small molecules on Ru, Rh and Ir, derived from measurements, the mean absolute error was 0.33 eV (29% of the mean size) in rev-vdW-DF2, 0.49 (43%) in r²SCAN+rVV10, 0.33 (29%) in optB88-vdW and 0.29 (25%) in RPBE. In rev-vdW-DF2, all of them were too strong. RPBE's error is mostly that of NH₃ and two alkanes, which it binds too weakly or not at all. In rev-vdW-DF2, 7 differences between them of over 0.2 eV (0.61 on average) were 25% off, and 100% had the right sign. So rev-vdW-DF2 missed our pass mark (0.2 eV and 25%, with differences under 50% off and 85% right in sign). Trends between faces are barely tested. No measured case had a halogen, a precursor or a large ligand, or was on Mo or a compound. In all 26 whole reactions that were checked against tabulated enthalpies (of metal halides, carbonyls and RuO₄), all four methods put the way from the gaseous precursor to the film too far uphill, by a mean 1.6 to 1.9 eV a molecule (47% to 57% of the mean size). Their spread doesn't show this error, and how it's shared among the steps is unknown."], "members": [{"member": "Al₃Sc(111)", "rev-vdW-DF2": 2.47, "r²SCAN+rVV10": 2.62, "optB88-vdW": 2.53, "RPBE": 2.27}, {"member": "ScSi(010)", "rev-vdW-DF2": 2.87, "r²SCAN+rVV10": 2.93, "optB88-vdW": 2.94, "RPBE": 2.71}], "agreement": {"margin": 0.05, "all methods but RPBE": {"on_each_member's_sign": {"agree": 2, "disagree": 0}, "on_each_pair's_order": {"agree": 1, "disagree": 0}}, "all methods": {"on_each_member's_sign": {"agree": 2, "disagree": 0}, "on_each_pair's_order": {"agree": 1, "disagree": 0}}, "r²SCAN+rVV10 against rev-vdW-DF2": {"on_each_member's_sign": {"agree": 2, "disagree": 0}, "on_each_pair's_order": {"agree": 1, "disagree": 0}, "mean_difference": 0.105, "mean_absolute_difference_as_percent_of_the_mean_size": 3.9, "mean_absolute_difference_in_changes_between_members_as_percent_of_their_mean_size": 22.5}, "optB88-vdW against rev-vdW-DF2": {"on_each_member's_sign": {"agree": 2, "disagree": 0}, "on_each_pair's_order": {"agree": 1, "disagree": 0}, "mean_difference": 0.065, "mean_absolute_difference_as_percent_of_the_mean_size": 2.4, "mean_absolute_difference_in_changes_between_members_as_percent_of_their_mean_size": 2.5}, "RPBE against rev-vdW-DF2": {"on_each_member's_sign": {"agree": 2, "disagree": 0}, "on_each_pair's_order": {"agree": 1, "disagree": 0}, "mean_difference": -0.18, "mean_absolute_difference_as_percent_of_the_mean_size": 6.7, "mean_absolute_difference_in_changes_between_members_as_percent_of_their_mean_size": 10.0}}}, {"quantity": "the barrier, as the rise from the reactants to the highest of them, the top and the products, in eV", "methods_and_checks": ["Plane-wave PAW DFT. rev-vdW-DF2 made the structures and vibrations, from starts that learned potentials proposed, and r²SCAN+rVV10, optB88-vdW and RPBE are single points on those structures. optB88-vdW is close kin to rev-vdW-DF2, so their agreement shows little, and RPBE has no dispersion, so it binds large fragments too weakly. A star marks what is adsorbed. Each fragment is alone in its cell on a clean face, where a film that grows is crowded and rough. Energies are electronic, with no zero-point energy unless they say so. Against 15 barriers of small molecules on Ru, Rh, Ir and NiAl, derived from measurements (three are those of functionals that match molecular beams, one of them RPBE), the mean absolute error was 0.41 eV (46% of the mean size) in rev-vdW-DF2, 0.50 (55%) in r²SCAN+rVV10, 0.35 (39%) in optB88-vdW and 0.16 (18%) in RPBE. On average rev-vdW-DF2 put the 7 from the gas 0.56 eV (77%) too low, the 5 splittings on the surface 0.29 eV (31%) too low and the 3 recombinations 0.28 eV (22%) too high. In rev-vdW-DF2, 29 differences between them of over 0.2 eV (0.87 on average) were 58% off, and 86% had the right sign. So rev-vdW-DF2 missed our pass mark (0.2 eV and 25%, with differences under 50% off and 85% right in sign). RPBE met it. Trends between faces are barely tested. No measured case had a halogen, a precursor or a large ligand, or was on Mo or a silicide. In all 26 whole reactions that were checked against tabulated enthalpies (of metal halides, carbonyls and RuO₄), all four methods put the way from the gaseous precursor to the film too far uphill, by a mean 1.6 to 1.9 eV a molecule (47% to 57% of the mean size). Their spread doesn't show this error, and how it's shared among the steps is unknown."], "members": [{"member": "Al₃Sc(111)", "note": "On the lowest proposed path DFT found no saddle, and its products relaxed straight back to the reactants. The path may rise further, so the barrier is a lower bound for it.", "rev-vdW-DF2": 2.47, "r²SCAN+rVV10": 2.62, "optB88-vdW": 2.53, "RPBE": 2.27}, {"member": "ScSi(010)", "note": "On the lowest proposed path DFT found no saddle, and its products relaxed straight back to the reactants. The path may rise further, so the barrier is a lower bound for it. ", "rev-vdW-DF2": 2.87, "r²SCAN+rVV10": 2.93, "optB88-vdW": 2.94, "RPBE": 2.78}], "agreement": {"margin": 0.05, "all methods but RPBE": {"on_each_member's_sign": {"agree": 2, "disagree": 0}, "on_each_pair's_order": {"agree": 1, "disagree": 0}}, "all methods": {"on_each_member's_sign": {"agree": 2, "disagree": 0}, "on_each_pair's_order": {"agree": 1, "disagree": 0}}, "r²SCAN+rVV10 against rev-vdW-DF2": {"on_each_member's_sign": {"agree": 2, "disagree": 0}, "on_each_pair's_order": {"agree": 1, "disagree": 0}, "mean_difference": 0.105, "mean_absolute_difference_as_percent_of_the_mean_size": 3.9, "mean_absolute_difference_in_changes_between_members_as_percent_of_their_mean_size": 22.5}, "optB88-vdW against rev-vdW-DF2": {"on_each_member's_sign": {"agree": 2, "disagree": 0}, "on_each_pair's_order": {"agree": 1, "disagree": 0}, "mean_difference": 0.065, "mean_absolute_difference_as_percent_of_the_mean_size": 2.4, "mean_absolute_difference_in_changes_between_members_as_percent_of_their_mean_size": 2.5}, "RPBE against rev-vdW-DF2": {"on_each_member's_sign": {"agree": 2, "disagree": 0}, "on_each_pair's_order": {"agree": 1, "disagree": 0}, "mean_difference": -0.145, "mean_absolute_difference_as_percent_of_the_mean_size": 5.4, "mean_absolute_difference_in_changes_between_members_as_percent_of_their_mean_size": 27.5}}}]}